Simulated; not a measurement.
{"formula": "Hg3Te2S", "space_group": "Cmc2_1", "property": "band gap", "method": {"name": "HSE06, without phonons or spin–orbit coupling, but for the values that name the coupling", "program": "dft"}, "notes": ["The change that spin–orbit coupling makes to the gap is from HSE06 made self-consistent with it.", "In our tests on 16 gaps under 4 eV, HSE06 with the coupling was 0.2 eV narrower than measured on average, and it can be 1 eV narrower in an ionic crystal."], "caution": "Some of these results are doubtful; see the notes after them.", "values": {"band_gap_eV": 0.13, "gap_type": "direct", "valence_top_at": "Γ", "conduction_bottom_at": "Γ", "least_direct_gap_eV": 0.13, "band_gap_with_spin_orbit_eV": 0.0}, "structure": {"cell": {"a": 13.4, "b": 7.676, "c": 7.326}, "sites": [["Hg", "4a", 0, 0.1489, 0], ["Hg", "8b", 0.1555, 0.3214, 0.455], ["Te", "8b", 0.1626, 0.328, 0.8419], ["S", "4a", 0, 0.1563, 0.3481]], "relaxed_in": "r²SCAN+rVV10", "starting_structure": "a calculated one from the Alexandria database"}, "ground_state": {"method": "r²SCAN+rVV10", "program": "dft", "energy_above_hull_meV_per_atom": 28, "band_gap_eV": 0.0, "band_gap_with_spin_orbit_eV": 0.0, "magnetic_order": "none"}, "notes_on_the_results": {"notes": ["With the coupling, any gap is under 0.05 eV.", "The remaining notes are on the crystal's structure and ground state.", "The ground state's bands, in r²SCAN+rVV10, touch or overlap only slightly, and that functional can close a real gap."], "on_the_method": {"known_error": "In our tests on 27 semiconductors to which it gave under 1 eV, HSE06 missed the measured gap by 0.2 eV on average."}}, "run_times": {"this_property": ["HSE06 single point with band energies, 7 runs (12 atoms): from 41 s (3×3×3 k-mesh, bands at 3 k-points) to 99 s (3×3×3 k-mesh, bands at 5 k-points) on 16 vCPUs (AMD EPYC), summing to 8.1 min.", "HSE06+SOC single point with band energies (12 atoms, 3×3×3 k-mesh, bands at 1 k-point): 8.8 min on 16 vCPUs (AMD EPYC).", "Together these used 4.5 vCPU-hours."]}}